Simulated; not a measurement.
{"series": "H, at the vacancy that O134 leaves in a stack of amorphous Al₂O₃ on amorphous InGa₃Zn₂O₈, and in stacks made from the same glass, by the channel's share of In among In and Ga", "what_changes": "the channel's share of In among In and Ga, and with it the glass's own bonds and built-in field, as it rearranged when its cations were replaced. So a change between members is partly an accident of this small cell, and needn't have the sign of the mean over a film", "about": "These values are gathered from the members' own records, and the series may have further members that aren't given here. A pair of members is compared in the methods that have both. The methods disagree on it if two put it in opposite orders, each by more than any stated margin, and it's otherwise too close to tell if one is within that margin. Signs are counted likewise. A percentage is null where the mean size is within the margin. Agreement between methods doesn't show that they're right.", "quantities": [{"quantity": "the binding energy against the free atoms or radicals, in eV, with the Fermi level at mid-gap in the material that each member names", "methods_and_checks": [{"for": ["25%: a vacancy of O, with amorphous InGa₃Zn₂O₈", "75%: a vacancy of O, with amorphous In₃GaZn₂O₈"], "about": "Plane-wave PAW DFT, with waves that fade out about a cutoff of 510 eV and end at 561, the one k-point (¼, ¼, ¼) and 0.01 eV of Gaussian smearing. The meta-GGA r²SCAN and the screened hybrid HSE06 each relaxed all the atoms, at a fixed lattice. The learned potential PET-MAD proposed the forms. Each defect is in its lowest held charge, and a group such as OH is whole unless a note says otherwise. A layer's band edges are calculated apart, in the same functional on a k-mesh, and lined up by the potential at its inner atoms. They are the bulk material's, and lack a thin layer's confinement, though a monolayer's are those of the lone sheet. A crystal's have r²SCAN's shift from spin–orbit coupling, which nothing else has, and a glass's lie in the tails of its bands. Against 10 measured activation energies of H₂'s reaction with dangling bonds and of the H's loss, with zero-point terms, HSE06 was 0.35 eV off on average (16% of their size). That missed our marks, but beat predicting no change between like cases. The others' mean misses were: HISS 0.36 eV (17%), r²SCAN 0.39 eV (18%). At the Si and Ge of a channel, its barriers counted from H₂ in the gas were on average 0.33 eV too low (21%), and its energies to free an H atom 0.48 eV too high (18%). Some of the measured barriers count from H₂ dissolved in the oxide, which could move that first error by 0.1 eV (6%) either way. Those are all in Si, SiGe, SiC or SiO₂, and no other material's, passivant's or step's energy was checked. r²SCAN's anharmonic X–H stretches were on average 2.6% from 12 measured ones, some of them on free surfaces. That failed our check, as it did no better between like cases than predicting no change. Against 10 measured levels of dangling bonds at Si and SiC under SiO₂, HSE06 was 0.58 eV off on average (28% of the gap). That failed our check, as it did no better between like cases than predicting no change. On Si its +1/0 levels were on average 0.31 eV too low (28%), and its 0/−1 levels 0.13 eV too high (12%). On SiC those of a C adatom over a second-layer C, which may not be the measured centre, were 2.01 eV too high (62%). Against 46 measured levels of main-group defects in bulk crystals, placed in the middle of such stacks' channels, HSE06 gave a value for 43, and was 0.13 eV off on average (7% of the gap). That missed our marks, but beat predicting no change between like cases. Against 24 measured levels of transition metals placed likewise, HSE06 was 0.18 eV off on average (13% of the gap). That passed our check. Against 9 measured levels in insulators, which are less surely assigned, HSE06 gave a value for 7, and was 0.54 eV off on average (8% of the insulator's calculated gap), mostly too low. That missed our marks, but beat predicting no change between like cases. Against 36 measured valence offsets at insulators, HSE06 was 0.73 eV off on average (36% of their size), mostly too low. That missed our marks, but beat predicting no change between like cases. HSE06's isotropic hyperfine couplings were a median of 22% from 9 measured ones. That missed our marks, but beat predicting no change between like cases."}, {"for": ["50%: a vacancy of O, with amorphous InGaZnO₄"], "about": "Plane-wave PAW DFT, with waves that fade out about a cutoff of 510 eV and end at 561, the one k-point (¼, ¼, ¼) and 0.01 eV of Gaussian smearing. The meta-GGA r²SCAN and the screened hybrid HSE06 each relaxed all the atoms, at a fixed lattice. The learned potential PET-MAD proposed the forms. Each defect is in its lowest held charge, and a group such as OH is whole unless a note says otherwise. A layer's band edges are calculated apart, in the same functional on a k-mesh, and lined up by the potential at its inner atoms. They are the bulk material's, and lack a thin layer's confinement, though a monolayer's are those of the lone sheet. A crystal's have r²SCAN's shift from spin–orbit coupling, which nothing else has, and a glass's lie in the tails of its bands. Against 10 measured activation energies of H₂'s reaction with dangling bonds and of the H's loss, with zero-point terms, HSE06 was 0.35 eV off on average (16% of their size). That missed our marks, but beat predicting no change between like cases. The others' mean misses were: HISS 0.36 eV (17%), r²SCAN 0.39 eV (18%). At the Si and Ge of a channel, its barriers counted from H₂ in the gas were on average 0.33 eV too low (21%), and its energies to free an H atom 0.48 eV too high (18%). Some of the measured barriers count from H₂ dissolved in the oxide, which could move that first error by 0.1 eV (6%) either way. Those are all in Si, SiGe, SiC or SiO₂, and no other material's, passivant's or step's energy was checked. r²SCAN's anharmonic X–H stretches were on average 2.6% from 12 measured ones, some of them on free surfaces. That failed our check, as it did no better between like cases than predicting no change. Against 10 measured levels of dangling bonds at Si and SiC under SiO₂, HSE06 was 0.58 eV off on average (28% of the gap). That failed our check, as it did no better between like cases than predicting no change. On Si its +1/0 levels were on average 0.31 eV too low (28%), and its 0/−1 levels 0.13 eV too high (12%). On SiC those of a C adatom over a second-layer C, which may not be the measured centre, were 2.01 eV too high (62%). Against 46 measured levels of main-group defects in bulk crystals, placed in the middle of such stacks' channels, HSE06 gave a value for 43, and was 0.13 eV off on average (7% of the gap). That missed our marks, but beat predicting no change between like cases. Against 24 measured levels of transition metals placed likewise, HSE06 was 0.18 eV off on average (13% of the gap). That passed our check. Against 9 measured levels in insulators, which are less surely assigned, HSE06 gave a value for 7, and was 0.54 eV off on average (8% of the insulator's calculated gap), mostly too low. That missed our marks, but beat predicting no change between like cases. Against 36 measured valence offsets at insulators, HSE06 was 0.73 eV off on average (36% of their size), mostly too low. That missed our marks, but beat predicting no change between like cases. HSE06's isotropic hyperfine couplings were a median of 22% from 9 measured ones. That missed our marks, but beat predicting no change between like cases. For amorphous Al₂O₃ on amorphous InGaZnO₄, the HSE06 barrier for holes from amorphous InGaZnO₄ into amorphous Al₂O₃, as a mean over its interfaces, is 1.21 eV (127%) under one laboratory's measurement, and has the opposite sign, so which side's band edge is the higher is probably wrong here."}], "members": [{"member": "25%: a vacancy of O, with amorphous InGa₃Zn₂O₈", "note": "At mid-gap HSE06 has the charge +2 when bare, and +3 with the passivant. In HSE06's charge +3 the passivant has left the vacancy's neighbours, and bonds only to O62. That charge's energies and levels are those of the open vacancy with the passivant beside it. With the passivant: In HSE06 these atoms have left their sites in the clean stack, by up to 1.8 Å: in charge +3 and +1, Al179. The energies and levels of such a charge include that rearrangement."}, {"member": "50%: a vacancy of O, with amorphous InGaZnO₄", "note": "At mid-gap HSE06 has the charge +2 when bare, and +3 with the passivant. In HSE06's charge +3 the passivant has left the vacancy's neighbours, and bonds only to O82. That charge's energies and levels are those of the open vacancy with the passivant beside it. With the passivant: In charge +1 the atoms ended in different forms in HSE06 and r²SCAN, so part of their difference is one of structure.", "HSE06": 3.84, "HISS": 3.97, "r²SCAN": 3.55}, {"member": "75%: a vacancy of O, with amorphous In₃GaZn₂O₈", "note": "At mid-gap HSE06 has the charge +2 when bare, and +3 with the passivant. In HSE06's charge +3 the passivant has left the vacancy's neighbours, and bonds only to O239. That charge's energies and levels are those of the open vacancy with the passivant beside it. With the passivant: In HSE06's charge +3 the stack has rebonded well beyond the defect, and an atom over 5 Å away has moved by over 1 Å. Its energy and levels include that rearrangement."}]}, {"quantity": "the energy that passivation takes up, in eV, with atoms exchanged with their elements and the Fermi level at mid-gap in the material that each member names", "methods_and_checks": [{"for": ["25%: a vacancy of O, with amorphous InGa₃Zn₂O₈", "75%: a vacancy of O, with amorphous In₃GaZn₂O₈"], "about": "Plane-wave PAW DFT, with waves that fade out about a cutoff of 510 eV and end at 561, the one k-point (¼, ¼, ¼) and 0.01 eV of Gaussian smearing. The meta-GGA r²SCAN and the screened hybrid HSE06 each relaxed all the atoms, at a fixed lattice. The learned potential PET-MAD proposed the forms. Each defect is in its lowest held charge, and a group such as OH is whole unless a note says otherwise. A layer's band edges are calculated apart, in the same functional on a k-mesh, and lined up by the potential at its inner atoms. They are the bulk material's, and lack a thin layer's confinement, though a monolayer's are those of the lone sheet. A crystal's have r²SCAN's shift from spin–orbit coupling, which nothing else has, and a glass's lie in the tails of its bands. Against 10 measured activation energies of H₂'s reaction with dangling bonds and of the H's loss, with zero-point terms, HSE06 was 0.35 eV off on average (16% of their size). That missed our marks, but beat predicting no change between like cases. The others' mean misses were: HISS 0.36 eV (17%), r²SCAN 0.39 eV (18%). At the Si and Ge of a channel, its barriers counted from H₂ in the gas were on average 0.33 eV too low (21%), and its energies to free an H atom 0.48 eV too high (18%). Some of the measured barriers count from H₂ dissolved in the oxide, which could move that first error by 0.1 eV (6%) either way. Those are all in Si, SiGe, SiC or SiO₂, and no other material's, passivant's or step's energy was checked. r²SCAN's anharmonic X–H stretches were on average 2.6% from 12 measured ones, some of them on free surfaces. That failed our check, as it did no better between like cases than predicting no change. Against 10 measured levels of dangling bonds at Si and SiC under SiO₂, HSE06 was 0.58 eV off on average (28% of the gap). That failed our check, as it did no better between like cases than predicting no change. On Si its +1/0 levels were on average 0.31 eV too low (28%), and its 0/−1 levels 0.13 eV too high (12%). On SiC those of a C adatom over a second-layer C, which may not be the measured centre, were 2.01 eV too high (62%). Against 46 measured levels of main-group defects in bulk crystals, placed in the middle of such stacks' channels, HSE06 gave a value for 43, and was 0.13 eV off on average (7% of the gap). That missed our marks, but beat predicting no change between like cases. Against 24 measured levels of transition metals placed likewise, HSE06 was 0.18 eV off on average (13% of the gap). That passed our check. Against 9 measured levels in insulators, which are less surely assigned, HSE06 gave a value for 7, and was 0.54 eV off on average (8% of the insulator's calculated gap), mostly too low. That missed our marks, but beat predicting no change between like cases. Against 36 measured valence offsets at insulators, HSE06 was 0.73 eV off on average (36% of their size), mostly too low. That missed our marks, but beat predicting no change between like cases. HSE06's isotropic hyperfine couplings were a median of 22% from 9 measured ones. That missed our marks, but beat predicting no change between like cases."}, {"for": ["50%: a vacancy of O, with amorphous InGaZnO₄"], "about": "Plane-wave PAW DFT, with waves that fade out about a cutoff of 510 eV and end at 561, the one k-point (¼, ¼, ¼) and 0.01 eV of Gaussian smearing. The meta-GGA r²SCAN and the screened hybrid HSE06 each relaxed all the atoms, at a fixed lattice. The learned potential PET-MAD proposed the forms. Each defect is in its lowest held charge, and a group such as OH is whole unless a note says otherwise. A layer's band edges are calculated apart, in the same functional on a k-mesh, and lined up by the potential at its inner atoms. They are the bulk material's, and lack a thin layer's confinement, though a monolayer's are those of the lone sheet. A crystal's have r²SCAN's shift from spin–orbit coupling, which nothing else has, and a glass's lie in the tails of its bands. Against 10 measured activation energies of H₂'s reaction with dangling bonds and of the H's loss, with zero-point terms, HSE06 was 0.35 eV off on average (16% of their size). That missed our marks, but beat predicting no change between like cases. The others' mean misses were: HISS 0.36 eV (17%), r²SCAN 0.39 eV (18%). At the Si and Ge of a channel, its barriers counted from H₂ in the gas were on average 0.33 eV too low (21%), and its energies to free an H atom 0.48 eV too high (18%). Some of the measured barriers count from H₂ dissolved in the oxide, which could move that first error by 0.1 eV (6%) either way. Those are all in Si, SiGe, SiC or SiO₂, and no other material's, passivant's or step's energy was checked. r²SCAN's anharmonic X–H stretches were on average 2.6% from 12 measured ones, some of them on free surfaces. That failed our check, as it did no better between like cases than predicting no change. Against 10 measured levels of dangling bonds at Si and SiC under SiO₂, HSE06 was 0.58 eV off on average (28% of the gap). That failed our check, as it did no better between like cases than predicting no change. On Si its +1/0 levels were on average 0.31 eV too low (28%), and its 0/−1 levels 0.13 eV too high (12%). On SiC those of a C adatom over a second-layer C, which may not be the measured centre, were 2.01 eV too high (62%). Against 46 measured levels of main-group defects in bulk crystals, placed in the middle of such stacks' channels, HSE06 gave a value for 43, and was 0.13 eV off on average (7% of the gap). That missed our marks, but beat predicting no change between like cases. Against 24 measured levels of transition metals placed likewise, HSE06 was 0.18 eV off on average (13% of the gap). That passed our check. Against 9 measured levels in insulators, which are less surely assigned, HSE06 gave a value for 7, and was 0.54 eV off on average (8% of the insulator's calculated gap), mostly too low. That missed our marks, but beat predicting no change between like cases. Against 36 measured valence offsets at insulators, HSE06 was 0.73 eV off on average (36% of their size), mostly too low. That missed our marks, but beat predicting no change between like cases. HSE06's isotropic hyperfine couplings were a median of 22% from 9 measured ones. That missed our marks, but beat predicting no change between like cases. For amorphous Al₂O₃ on amorphous InGaZnO₄, the HSE06 barrier for holes from amorphous InGaZnO₄ into amorphous Al₂O₃, as a mean over its interfaces, is 1.21 eV (127%) under one laboratory's measurement, and has the opposite sign, so which side's band edge is the higher is probably wrong here."}], "members": [{"member": "25%: a vacancy of O, with amorphous InGa₃Zn₂O₈", "note": "At mid-gap HSE06 has the charge +2 when bare, and +3 with the passivant. In HSE06's charge +3 the passivant has left the vacancy's neighbours, and bonds only to O62. That charge's energies and levels are those of the open vacancy with the passivant beside it. With the passivant: In HSE06 these atoms have left their sites in the clean stack, by up to 1.8 Å: in charge +3 and +1, Al179. The energies and levels of such a charge include that rearrangement."}, {"member": "50%: a vacancy of O, with amorphous InGaZnO₄", "note": "At mid-gap HSE06 has the charge +2 when bare, and +3 with the passivant. In HSE06's charge +3 the passivant has left the vacancy's neighbours, and bonds only to O82. That charge's energies and levels are those of the open vacancy with the passivant beside it. With the passivant: In charge +1 the atoms ended in different forms in HSE06 and r²SCAN, so part of their difference is one of structure.", "HISS": -1.71}, {"member": "75%: a vacancy of O, with amorphous In₃GaZn₂O₈", "note": "At mid-gap HSE06 has the charge +2 when bare, and +3 with the passivant. In HSE06's charge +3 the passivant has left the vacancy's neighbours, and bonds only to O239. That charge's energies and levels are those of the open vacancy with the passivant beside it. With the passivant: In HSE06's charge +3 the stack has rebonded well beyond the defect, and an atom over 5 Å away has moved by over 1 Å. Its energy and levels include that rearrangement."}]}, {"quantity": "the level +3/+1 with the passivant, in eV over the valence edge of the material that each member names", "methods_and_checks": [{"for": ["25%: a vacancy of O, with amorphous InGa₃Zn₂O₈", "75%: a vacancy of O, with amorphous In₃GaZn₂O₈"], "about": "Plane-wave PAW DFT, with waves that fade out about a cutoff of 510 eV and end at 561, the one k-point (¼, ¼, ¼) and 0.01 eV of Gaussian smearing. The meta-GGA r²SCAN and the screened hybrid HSE06 each relaxed all the atoms, at a fixed lattice. The learned potential PET-MAD proposed the forms. Each defect is in its lowest held charge, and a group such as OH is whole unless a note says otherwise. A layer's band edges are calculated apart, in the same functional on a k-mesh, and lined up by the potential at its inner atoms. They are the bulk material's, and lack a thin layer's confinement, though a monolayer's are those of the lone sheet. A crystal's have r²SCAN's shift from spin–orbit coupling, which nothing else has, and a glass's lie in the tails of its bands. Against 10 measured activation energies of H₂'s reaction with dangling bonds and of the H's loss, with zero-point terms, HSE06 was 0.35 eV off on average (16% of their size). That missed our marks, but beat predicting no change between like cases. The others' mean misses were: HISS 0.36 eV (17%), r²SCAN 0.39 eV (18%). At the Si and Ge of a channel, its barriers counted from H₂ in the gas were on average 0.33 eV too low (21%), and its energies to free an H atom 0.48 eV too high (18%). Some of the measured barriers count from H₂ dissolved in the oxide, which could move that first error by 0.1 eV (6%) either way. Those are all in Si, SiGe, SiC or SiO₂, and no other material's, passivant's or step's energy was checked. r²SCAN's anharmonic X–H stretches were on average 2.6% from 12 measured ones, some of them on free surfaces. That failed our check, as it did no better between like cases than predicting no change. Against 10 measured levels of dangling bonds at Si and SiC under SiO₂, HSE06 was 0.58 eV off on average (28% of the gap). That failed our check, as it did no better between like cases than predicting no change. On Si its +1/0 levels were on average 0.31 eV too low (28%), and its 0/−1 levels 0.13 eV too high (12%). On SiC those of a C adatom over a second-layer C, which may not be the measured centre, were 2.01 eV too high (62%). Against 46 measured levels of main-group defects in bulk crystals, placed in the middle of such stacks' channels, HSE06 gave a value for 43, and was 0.13 eV off on average (7% of the gap). That missed our marks, but beat predicting no change between like cases. Against 24 measured levels of transition metals placed likewise, HSE06 was 0.18 eV off on average (13% of the gap). That passed our check. Against 9 measured levels in insulators, which are less surely assigned, HSE06 gave a value for 7, and was 0.54 eV off on average (8% of the insulator's calculated gap), mostly too low. That missed our marks, but beat predicting no change between like cases. Against 36 measured valence offsets at insulators, HSE06 was 0.73 eV off on average (36% of their size), mostly too low. That missed our marks, but beat predicting no change between like cases. HSE06's isotropic hyperfine couplings were a median of 22% from 9 measured ones. That missed our marks, but beat predicting no change between like cases."}, {"for": ["50%: a vacancy of O, with amorphous InGaZnO₄"], "about": "Plane-wave PAW DFT, with waves that fade out about a cutoff of 510 eV and end at 561, the one k-point (¼, ¼, ¼) and 0.01 eV of Gaussian smearing. The meta-GGA r²SCAN and the screened hybrid HSE06 each relaxed all the atoms, at a fixed lattice. The learned potential PET-MAD proposed the forms. Each defect is in its lowest held charge, and a group such as OH is whole unless a note says otherwise. A layer's band edges are calculated apart, in the same functional on a k-mesh, and lined up by the potential at its inner atoms. They are the bulk material's, and lack a thin layer's confinement, though a monolayer's are those of the lone sheet. A crystal's have r²SCAN's shift from spin–orbit coupling, which nothing else has, and a glass's lie in the tails of its bands. Against 10 measured activation energies of H₂'s reaction with dangling bonds and of the H's loss, with zero-point terms, HSE06 was 0.35 eV off on average (16% of their size). That missed our marks, but beat predicting no change between like cases. The others' mean misses were: HISS 0.36 eV (17%), r²SCAN 0.39 eV (18%). At the Si and Ge of a channel, its barriers counted from H₂ in the gas were on average 0.33 eV too low (21%), and its energies to free an H atom 0.48 eV too high (18%). Some of the measured barriers count from H₂ dissolved in the oxide, which could move that first error by 0.1 eV (6%) either way. Those are all in Si, SiGe, SiC or SiO₂, and no other material's, passivant's or step's energy was checked. r²SCAN's anharmonic X–H stretches were on average 2.6% from 12 measured ones, some of them on free surfaces. That failed our check, as it did no better between like cases than predicting no change. Against 10 measured levels of dangling bonds at Si and SiC under SiO₂, HSE06 was 0.58 eV off on average (28% of the gap). That failed our check, as it did no better between like cases than predicting no change. On Si its +1/0 levels were on average 0.31 eV too low (28%), and its 0/−1 levels 0.13 eV too high (12%). On SiC those of a C adatom over a second-layer C, which may not be the measured centre, were 2.01 eV too high (62%). Against 46 measured levels of main-group defects in bulk crystals, placed in the middle of such stacks' channels, HSE06 gave a value for 43, and was 0.13 eV off on average (7% of the gap). That missed our marks, but beat predicting no change between like cases. Against 24 measured levels of transition metals placed likewise, HSE06 was 0.18 eV off on average (13% of the gap). That passed our check. Against 9 measured levels in insulators, which are less surely assigned, HSE06 gave a value for 7, and was 0.54 eV off on average (8% of the insulator's calculated gap), mostly too low. That missed our marks, but beat predicting no change between like cases. Against 36 measured valence offsets at insulators, HSE06 was 0.73 eV off on average (36% of their size), mostly too low. That missed our marks, but beat predicting no change between like cases. HSE06's isotropic hyperfine couplings were a median of 22% from 9 measured ones. That missed our marks, but beat predicting no change between like cases. For amorphous Al₂O₃ on amorphous InGaZnO₄, the HSE06 barrier for holes from amorphous InGaZnO₄ into amorphous Al₂O₃, as a mean over its interfaces, is 1.21 eV (127%) under one laboratory's measurement, and has the opposite sign, so which side's band edge is the higher is probably wrong here."}], "members": [{"member": "25%: a vacancy of O, with amorphous InGa₃Zn₂O₈", "note": "In HSE06's charge +3 the passivant has left the vacancy's neighbours, and bonds only to O62. That charge's energies and levels are those of the open vacancy with the passivant beside it. With the passivant: In HSE06 these atoms have left their sites in the clean stack, by up to 1.8 Å: in charge +3 and +1, Al179. The energies and levels of such a charge include that rearrangement.", "HSE06": 3.03, "HISS": 3.74, "TASK": 1.77, "r²SCAN": 2.07}, {"member": "50%: a vacancy of O, with amorphous InGaZnO₄", "note": "In HSE06's charge +3 the passivant has left the vacancy's neighbours, and bonds only to O82. That charge's energies and levels are those of the open vacancy with the passivant beside it. With the passivant: In charge +1 the atoms ended in different forms in HSE06 and r²SCAN, so part of their difference is one of structure.", "HSE06": 3.3, "HISS": 3.87, "TASK": 2.29, "r²SCAN": 2.38}, {"member": "75%: a vacancy of O, with amorphous In₃GaZn₂O₈", "note": "In HSE06's charge +3 the passivant has left the vacancy's neighbours, and bonds only to O239. That charge's energies and levels are those of the open vacancy with the passivant beside it. With the passivant: In HSE06's charge +3 the stack has rebonded well beyond the defect, and an atom over 5 Å away has moved by over 1 Å. Its energy and levels include that rearrangement."}]}]}